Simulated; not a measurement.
{"series": "Wet etching by peracetic acid, as an oxidant, with 3 further water molecules: MH–H with two M′H₃ groups", "what_changes": "the elements M and M′", "about": "These values are gathered from the members' own records, and the series may have further members that aren't given here. A pair of members is compared in the methods that have both. The methods disagree on it if two put it in opposite orders, each by more than any stated margin, and it's otherwise too close to tell if one is within that margin. Signs are counted likewise. A percentage is null where the mean size is within the margin. Agreement between methods doesn't show that they're right.", "quantities": [{"quantity": "the free-energy barrier at 25 °C, in kJ/mol, as the largest rise from the separate reactants, their complex or an intermediate", "methods_and_checks": ["Each cluster is a free molecule, whose name gives the bond that breaks after a dash, or as atoms 1 and 2 of its SMILES, and one step's rate isn't a film's etch rate. The functionals' values are def2-TZVPD single points by PySCF 2.15.1, in SMD water unless another continuum is named, on B3LYP-D4's structures, which a learned potential proposed, and with B3LYP-D4's vibrations. Any CCSD(T) is Psi4 1.11's DLPNO, with MP2's correction to the basis limit and ωB97M-V's solvation. The separate reactants are the cluster alone, and the etchant with its waters, each at 1 mol/L but for water, which is pure. Every method's barrier is along the path whose top is the lowest found by ωB97M-V, though it may start from a minimum beside that path, and every method's highest free energy is on that same path, which needn't be the lowest by the other methods. These calculations missed their check against measurements. ωB97M-V's barriers are 13 kJ/mol (17%) off on average for molecules in water, and order 49 of 53 clearly different pairs rightly, but its differences are about as far off as the measured ones are large. Against films' etch rates it's 27 kJ/mol (30%) off for Si, Ge and their compounds, and 44 (54%) too low for metals' oxides. It orders only 24 of 35 clear pairs of films rightly, and wrongly makes nitride faster than silica in dilute HF, and Ge slower than Si in H₂O₂.", "In our oxidations by peroxides, ωB97M-V is on average 14 kJ/mol (about 12% of the barrier) above CCSD(T) at 100 highest saddles whose O–O is over 1.7 Å, by up to 49, but on average level with it at 292 shorter ones. So a barrier with a long O–O is probably too high, and its choice between two mechanisms with unlike O–O lengths is unreliable.", "The products' complex is the lowest oxidised form that was found, which may lie further steps beyond the last saddle."], "members": [{"member": "SiH(GeH₃)₂–H", "note": "Oxidation in one step. Its record lists a doubt.", "ωB97M-V": 143.0, "PBE0-D3(BJ)": 121.1, "LC-ωPBE-D3(BJ)": 163.6, "ωB97M-V in C-PCM": 152.7}, {"member": "GeH(SiH₃)₂–H", "note": "Oxidation in one step. Its record lists a doubt.", "ωB97M-V": 131.8, "PBE0-D3(BJ)": 101.7, "r²SCAN-D4": 69.3, "LC-ωPBE-D3(BJ)": 151.5, "ωB97M-V in C-PCM": 142.0}, {"member": "GeH(GeH₃)₂–H", "note": "Oxidation in one step. Its record lists a doubt.", "ωB97M-V": 124.7, "PBE0-D3(BJ)": 96.1, "r²SCAN-D4": 64.0, "LC-ωPBE-D3(BJ)": 143.0, "ωB97M-V in C-PCM": 142.8}]}, {"quantity": "the path's highest free energy above the separate reactants at 25 °C, in kJ/mol", "methods_and_checks": ["Each cluster is a free molecule, whose name gives the bond that breaks after a dash, or as atoms 1 and 2 of its SMILES, and one step's rate isn't a film's etch rate. The functionals' values are def2-TZVPD single points by PySCF 2.15.1, in SMD water unless another continuum is named, on B3LYP-D4's structures, which a learned potential proposed, and with B3LYP-D4's vibrations. Any CCSD(T) is Psi4 1.11's DLPNO, with MP2's correction to the basis limit and ωB97M-V's solvation. The separate reactants are the cluster alone, and the etchant with its waters, each at 1 mol/L but for water, which is pure. Every method's barrier is along the path whose top is the lowest found by ωB97M-V, though it may start from a minimum beside that path, and every method's highest free energy is on that same path, which needn't be the lowest by the other methods. These calculations missed their check against measurements. ωB97M-V's barriers are 13 kJ/mol (17%) off on average for molecules in water, and order 49 of 53 clearly different pairs rightly, but its differences are about as far off as the measured ones are large. Against films' etch rates it's 27 kJ/mol (30%) off for Si, Ge and their compounds, and 44 (54%) too low for metals' oxides. It orders only 24 of 35 clear pairs of films rightly, and wrongly makes nitride faster than silica in dilute HF, and Ge slower than Si in H₂O₂.", "In our oxidations by peroxides, ωB97M-V is on average 14 kJ/mol (about 12% of the barrier) above CCSD(T) at 100 highest saddles whose O–O is over 1.7 Å, by up to 49, but on average level with it at 292 shorter ones. So a barrier with a long O–O is probably too high, and its choice between two mechanisms with unlike O–O lengths is unreliable.", "The products' complex is the lowest oxidised form that was found, which may lie further steps beyond the last saddle."], "members": [{"member": "SiH(GeH₃)₂–H", "ωB97M-V": 143.0, "PBE0-D3(BJ)": 121.1, "LC-ωPBE-D3(BJ)": 163.6, "ωB97M-V in C-PCM": 152.7}, {"member": "GeH(SiH₃)₂–H", "ωB97M-V": 131.8, "PBE0-D3(BJ)": 101.7, "r²SCAN-D4": 69.3, "LC-ωPBE-D3(BJ)": 151.5, "ωB97M-V in C-PCM": 142.0}, {"member": "GeH(GeH₃)₂–H", "ωB97M-V": 124.7, "PBE0-D3(BJ)": 96.1, "r²SCAN-D4": 64.0, "LC-ωPBE-D3(BJ)": 143.0, "ωB97M-V in C-PCM": 142.8}]}, {"quantity": "the free energy of the whole reaction with the neutral reagent, between separate molecules with no explicit water at 25 °C, in kJ/mol", "methods_and_checks": ["Each cluster is a free molecule, whose name gives the bond that breaks after a dash, or as atoms 1 and 2 of its SMILES, and one step's rate isn't a film's etch rate. The functionals' values are def2-TZVPD single points by PySCF 2.15.1, in SMD water unless another continuum is named, on B3LYP-D4's structures, which a learned potential proposed, and with B3LYP-D4's vibrations. Any CCSD(T) is Psi4 1.11's DLPNO, with MP2's correction to the basis limit and ωB97M-V's solvation. The separate reactants are the cluster alone, and the etchant with its waters, each at 1 mol/L but for water, which is pure.", "Against eight measured equilibria, ωB97M-V's net reactions are 28 kJ/mol (109%) too favourable for the four in which HF replaces a borate's OH, and 6 (47%) off on average for the rest."], "members": [{"member": "SiH(GeH₃)₂–H", "ωB97M-V": -405.0, "PBE0-D3(BJ)": -396.4, "r²SCAN-D4": -392.0, "LC-ωPBE-D3(BJ)": -406.4, "CCSD(T)": -413.6, "ωB97M-V in C-PCM": -400.6}, {"member": "GeH(SiH₃)₂–H", "ωB97M-V": -349.4, "PBE0-D3(BJ)": -342.7, "r²SCAN-D4": -336.5, "LC-ωPBE-D3(BJ)": -350.7, "CCSD(T)": -355.4, "ωB97M-V in C-PCM": -340.7}, {"member": "GeH(GeH₃)₂–H", "ωB97M-V": -354.5, "PBE0-D3(BJ)": -347.7, "r²SCAN-D4": -341.9, "LC-ωPBE-D3(BJ)": -355.8, "CCSD(T)": -361.4, "ωB97M-V in C-PCM": -343.9}], "agreement": {"margin": 4.0, "all methods": {"on_each_member's_sign": {"agree": 3, "disagree": 0}, "on_each_pair's_order": {"agree": 2, "disagree": 0, "too_close_to_tell": 1}}, "PBE0-D3(BJ) against ωB97M-V": {"on_each_member's_sign": {"agree": 3, "disagree": 0}, "on_each_pair's_order": {"agree": 3, "disagree": 0}, "mean_difference": 7.37, "mean_absolute_difference_as_percent_of_the_mean_size": 2.0, "mean_absolute_difference_in_changes_between_members_as_percent_of_their_mean_size": 3.4}, "r²SCAN-D4 against ωB97M-V": {"on_each_member's_sign": {"agree": 3, "disagree": 0}, "on_each_pair's_order": {"agree": 3, "disagree": 0}, "mean_difference": 12.8, "mean_absolute_difference_as_percent_of_the_mean_size": 3.5, "mean_absolute_difference_in_changes_between_members_as_percent_of_their_mean_size": 0.7}, "LC-ωPBE-D3(BJ) against ωB97M-V": {"on_each_member's_sign": {"agree": 3, "disagree": 0}, "on_each_pair's_order": {"agree": 3, "disagree": 0}, "mean_difference": -1.33, "mean_absolute_difference_as_percent_of_the_mean_size": 0.4, "mean_absolute_difference_in_changes_between_members_as_percent_of_their_mean_size": 0.2}, "CCSD(T) against ωB97M-V": {"on_each_member's_sign": {"agree": 3, "disagree": 0}, "on_each_pair's_order": {"agree": 3, "disagree": 0}, "mean_difference": -7.17, "mean_absolute_difference_as_percent_of_the_mean_size": 1.9, "mean_absolute_difference_in_changes_between_members_as_percent_of_their_mean_size": 4.7}, "ωB97M-V in C-PCM against ωB97M-V": {"on_each_member's_sign": {"agree": 3, "disagree": 0}, "on_each_pair's_order": {"agree": 2, "disagree": 0, "too_close_to_tell": 1}, "mean_difference": 7.9, "mean_absolute_difference_as_percent_of_the_mean_size": 2.1, "mean_absolute_difference_in_changes_between_members_as_percent_of_their_mean_size": 11.2}}}]}